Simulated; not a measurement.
{"formula": "GdHIF", "space_group": "R-3m", "property": "magnetic ground state among collinear orders", "method": {"name": "r²SCAN+rVV10", "program": "dft", "known_error": "On compounds whose moments are Gd's in our tests, it told rightly whether a magnet has a net moment or is an antiferromagnet in 74 of 88, and gave a net moment to 14 of the 68 antiferromagnets. Its competing phases and elements may have used any of our builds. Put on one zero, their energies agreed within 0.13 meV per atom in nine of ten, but about one magnetic run in fifty ended in another state."}, "notes": ["The moments are spins alone, and a site's is that within a sphere whose radius is about 0.4 of its atom's shortest bond.", "The values with spin–orbit coupling rest on a further run, with no atom moved and the spins started along c. All the others leave it out.", "The gap of a halide in r²SCAN+rVV10 is typically 25 to 35% too narrow, by our tests.", "With spin–orbit coupling a gap in r²SCAN+rVV10 is usually too narrow, so it needn't be nearer the real one than the gap without."], "caution": "Some of these results are doubtful; see the notes after them.", "values": {"magnetic_order": "antiferromagnetic", "kind_of_order_is_decided_in_this_method": true, "net_moment_μB_per_formula_unit": 0.0, "site_moments_μB": {"Gd": [6.87, -6.87]}, "with_spin_orbit": {"sizes_of_spin_moments_μB": {"Gd": 6.84}}, "without_it_on_the_same_k_points": {"sizes_of_spin_moments_μB": {"Gd": 6.87}}, "list_of_orders": [{"order": "the ground state's order (spins opposed in 2/3 of the Gd–Gd pairs at 3.92 Å, 1/3 at 4.10 Å, 2/3 at 5.67 Å and none at 7.94 Å)", "energy_meV_per_magnetic_atom": -2.5}, {"order": "spins opposed in 2/3 of the Gd–Gd pairs at 3.92 Å, 1/3 at 4.10 Å, all at 5.67 Å and none at 7.94 Å", "energy_meV_per_magnetic_atom": -2.4}, {"order": "spins opposed in 2/3 of the Gd–Gd pairs at 3.92 Å, 1/3 at 4.10 Å, all at 5.67 Å and all at 7.94 Å", "energy_meV_per_magnetic_atom": -2.4}, {"order": "spins opposed in 2/3 of the Gd–Gd pairs at 3.92 Å, 2/3 at 4.10 Å, none at 5.67 Å and none at 7.94 Å", "energy_meV_per_magnetic_atom": -2.2}, {"order": "parallel spins", "energy_meV_per_magnetic_atom": 0}]}, "structure": {"cell": {"a": 3.923, "c": 34.076}, "sites": [["Gd", "6c", 0, 0, 0.1165], ["H", "6c", 0, 0, 0.4509], ["I", "6c", 0, 0, 0.2815], ["F", "6c", 0, 0, 0.1854]], "relaxed_in": "r²SCAN+rVV10", "starting_structure": "a calculated one, made by putting other elements into a structure from the Materials Project or the Crystallography Open Database and relaxing it with the learned potential PET-OMat"}, "ground_state": {"method": "r²SCAN+rVV10", "program": "dft", "energy_above_hull_meV_per_atom": 41}, "notes_on_the_results": {"notes": ["By their coarse meshes of k-points, the list's energies can be several meV off.", "Spins are opposed in 2/3 of the Gd–Gd pairs at 3.92 Å and in 1/3 at 4.10 Å. The spins form (110) layers 2.0 Å apart, two up and two down.", "This is the lowest state found from nine collinear starts. The list's distances and energies, per Gd, are from rougher runs with fewer k-points, on the structure relaxed from parallel spins. With the full k-points, and relaxed only where that promised a gain, this state lies 2.4 meV per Gd below parallel spins. Relaxing this order promised next to no gain, so its structure is the one to which the parallel start relaxed. The list leaves out further states, from −2.2 up.", "The ground state's band edges weren't searched for again with spin–orbit coupling, so its gap with that may be too wide."]}}